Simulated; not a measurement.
{"formula": "Hf3Ni4Sb4", "space_group": "I-42m", "property": "piezoelectric response", "method": {"name": "r²SCAN, from the Berry phases and stresses of strained cells, the Born charges and the vibrations at Γ, at 0 K", "program": "dft", "known_error": "In our tests of r²SCAN on three crystals like wurtzite, d₃₃ was 2 to 20% from the measured one, and a soft crystal's coefficients, or those whose electrons' and atoms' parts largely cancel, can be much further off."}, "notes": ["The coefficients are the independent ones of one domain, in Voigt's notation, with x along a and y in the plane of a and b. e is for a held strain, and d for a free crystal. Both change sign in the inverted crystal.", "The values leave out spin–orbit coupling."], "caution": "Some of these results are doubtful; see the notes after them.", "values": {"largest_longitudinal_e_C_per_m2": 0.04, "largest_longitudinal_d_pC_per_N": 0.2, "largest_shear_d_pC_per_N": 0.8, "size_of_hydrostatic_d_pC_per_N": 0.0, "largest_longitudinal_g_mV_m_per_N": 1.3, "largest_thickness_coupling_k2_percent": 0.0, "largest_shear_thickness_coupling_k2_percent": 0.0, "largest_clamped_film_e31f_C_per_m2": 0.06, "largest_harvesting_figure_GPa": 0.02, "e_C_per_m2": {"e14": 0.02, "e36": 0.06}, "d_pC_per_N": {"d14": 0.3, "d36": 0.8}, "elastic_constants_GPa": {"C11": 226, "C12": 72.6, "C13": 71.3, "C33": 219, "C44": 67.2, "C66": 73.2}}, "structure": {"cell": {"a": 6.04, "c": 11.932}, "sites": [["Hf", "2a", 0, 0, 0], ["Hf", "4d", 0, 0.5, 0.25], ["Ni", "8i", 0.2393, 0.2393, 0.1292], ["Sb", "4c", 0, 0.5, 0], ["Sb", "4e", 0, 0, 0.2627]], "relaxed_in": "r²SCAN", "starting_structure": "a calculated one from the Open Quantum Materials Database"}, "ground_state": {"method": "r²SCAN", "program": "dft", "energy_above_hull_meV_per_atom": 0, "magnetic_order": "none"}, "notes_on_the_results": {"notes": ["The longitudinal e is largest in size along (x, y, z) = (0.58, 0.58, 0.58), at +0.04 C/m². Of that, −0.04 comes from the electrons with the atoms held, and +0.08 from the atoms' shifts, to which the vibration at 193 cm⁻¹ (56% Sb, 33% Hf and 12% Ni, by kinetic energy) gives +0.05.", "A plate's most nearly longitudinal thickness vibration has a coupling k² of under 0.1%, however the plate is cut. A shear thickness vibration's k² is under 0.1% in any cut.", "In a film that its substrate holds in the plane, the transverse coefficient e₃₁,f, which is the charge on its faces for a stretch in the plane, is up to 0.06 C/m² in size, with the film's normal along (x, y, z) = (0.25, 0.25, 0.93). With that normal, e₃₁,f is −0.06 C/m² for a stretch along (x, y, z) = (0.71, −0.71, 0.00), against +0.04 for one across that. Of the −0.06, +0.02 comes from the electrons with the atoms held, and −0.08 from the atoms' shifts, to which the vibration at 199 cm⁻¹ (60% Sb, 28% Hf and 12% Ni, by kinetic energy) gives −0.07. The harvesting figure e₃₁,f²/ε is under 0.1 GPa.", "In size, the largest longitudinal d is 0.2 pC/N, along (x, y, z) = (0.58, 0.58, 0.58). The largest voltage coefficient g of a plate with electrodes on its faces, which is d over the free crystal's permittivity, both along its normal, is 1.3 mV m/N, along (x, y, z) = (0.58, 0.58, 0.58). The largest shear coefficient of any cut is 0.8 pC/N in size, with the field along c, and the shear in the plane normal to the field. The crystal isn't polar, so an equal pressure on all sides gives no polarisation.", "No total e here reaches 0.1 C/m², and two programs' values can differ by 0.02 C/m², so e and the figures that follow from it are rough.", "The remaining notes are on the crystal's structure and ground state.", "Without spin–orbit coupling, a narrow gap in r²SCAN of a compound of Sb, Te, Hg or Tl can be too wide as well as too narrow."]}, "run_times": {"this_property": ["r²SCAN DFPT Γ-point phonons, permittivity and Born charges with their ground state (11 atoms, 5×5×5 k-mesh, further k-points of its own for the field's response): 3.6 min on 16 vCPUs (Intel Xeon).", "r²SCAN single point with Berry-phase polarisation, 5 runs (11 atoms, 6×6×6 k-mesh): 52 s to 1.9 min each on 4 vCPUs (Intel Xeon), summing to 6.8 min.", "Together these used 85 vCPU-minutes."]}}